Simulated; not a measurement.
{"formula": "RhPtGe2", "space_group": "Pmn2_1", "property": "relaxed structure and formation energy", "method": {"name": "r²SCAN", "program": "our DFT code", "known_error": "On alloys and other crystals with few anions or none in our tests, it missed measured formation enthalpies by 0.05 eV per atom and volumes by 1.5% on average. Its competing phases and elements may have used any of our builds. Put on one zero, their energies agreed within 0.13 meV per atom in nine of ten, but about one magnetic run in fifty ended in another state."}, "notes": ["A learned potential took the relaxation's first steps, and DFT finished it. No distortion of lower symmetry was looked for, except any that an order of spins or orbitals brings, so the crystal may be unstable against one.", "The values with spin–orbit coupling rest on a further run, with no atom moved. All the others leave it out. In our tests on six compounds, our DFT code and VASP differed by 0.01 eV per atom on average in the coupling's effect on the formation energy.", "The hull is built from a list of measured and predicted phases of these elements, in the same method. Most of those were relaxed by a learned potential and then loosely by DFT, which in a few left the potential's cell as it was.", "In our tests the cohesive energies of 22 transition metals missed by 0.4 eV per atom on average, and a compound carries its elements' errors in proportion.", "The states at the Fermi level are averaged over about 0.1 eV.", "A label such as Ge1 counts that element's sites, in the structure's order.", "The formation energy is relative to fcc Rh, fcc Pt and diamond Ge."], "caution": "Some of these results are doubtful; see the notes after them.", "structure": {"cell": {"a": 3.629, "b": 5.554, "c": 6.24}, "sites": [["Rh", "2a", 0, 0.2505, 0], ["Pt", "2a", 0, 0.7481, 0.1002], ["Ge", "2a", 0, 0.0597, 0.3799], ["Ge", "2a", 0, 0.5639, 0.7167]], "relaxed_in": "r²SCAN", "before_relaxation": {"source": "a calculated one from the Open Quantum Materials Database", "space_group": "Pmn2_1", "cell": {"a": 3.596, "b": 5.654, "c": 6.315}, "sites": [["Rh", "2a", 0, 0.2498, 0], ["Pt", "2a", 0, 0.7465, 0.1054], ["Ge", "2a", 0, 0.06, 0.3808], ["Ge", "2a", 0, 0.5659, 0.7214]]}}, "values": {"formation_energy_eV_per_atom": -0.567, "energy_above_hull_meV_per_atom": 0, "cohesive_energy_eV_per_atom": 5.29, "band_gap_eV": 0.0, "states_at_fermi_level_per_eV_per_atom": 0.14, "unenhanced_sommerfeld_coefficient_mJ_per_K2_per_mol_of_atoms": 0.33, "density_g_per_cm3": 11.7, "volume_Å3_per_atom": 15.72, "magnetic_order": "none", "formation_energy_with_spin_orbit_eV_per_atom": -0.552, "band_gap_with_spin_orbit_eV": 0.0, "states_at_fermi_level_with_spin_orbit_per_eV_per_atom": 0.14, "dimensions_of_bonding": 3, "is_polar": true, "nearest_neighbours_Å": {"Pt–Ge": 2.46, "Rh–Ge": 2.48}, "neighbours": {"Rh": "6 Ge at 2.48 to 2.61 Å and 4 Pt (1 at 2.83, 1 at 2.86 and 2 at 3.08 Å)", "Pt": "6 Ge at 2.46 to 2.61 Å and 4 Rh (1 at 2.83, 1 at 2.86 and 2 at 3.08 Å)", "Ge1": "3 Pt (1 at 2.46 and 2 at 2.51 Å), 3 Rh (1 at 2.60 and 2 at 2.61 Å) and 2 Ge at 2.95 Å", "Ge2": "3 Rh (1 at 2.48 and 2 at 2.49 Å), 3 Pt (1 at 2.60 and 2 at 2.61 Å) and 2 Ge at 2.95 Å"}, "shortest_distances_of_other_pairs_Å": {"Rh–Rh": 3.63, "Pt–Pt": 3.63}, "lowest_mixture_of_other_formulas": [{"formula": "Rh3PtGe4", "space_group": "Pm", "share_of_atoms": 0.5, "formation_energy_eV_per_atom": -0.572, "structure_is_from": "OQMD"}, {"formula": "RhPt3Ge4", "space_group": "Pm", "share_of_atoms": 0.5, "formation_energy_eV_per_atom": -0.525, "structure_is_from": "OQMD"}], "energy_above_that_mixture_meV_per_atom": -18}, "notes_on_the_results": {"notes": ["Another structure of this formula, one from OQMD in space group P2_1/m, lies 3 meV per atom below the crystal, which counts as a tie, and has nearly the same volume.", "No lower state came from starting with parallel spins."]}, "run_times": {"relaxation_and_ground_state": ["The learned potential PET-MAD, first guess at the structure, which DFT may not use (8 atoms): 11 s on 4 vCPUs (AMD EPYC).", "Our DFT code, r²SCAN single point, 5 runs (8 atoms): from 13 s (72 k-points, spin-polarised) to 32 s (672 k-points) on 4 vCPUs (AMD EPYC), summing to 1.8 min.", "Our DFT code, r²SCAN relaxation (8 atoms, 300 k-points, 5 steps): 11 s on 16 vCPUs (AMD EPYC).", "Our DFT code, r²SCAN single point with band energies (8 atoms, 360 k-points, bands at 305 k-points): 17 s on 16 vCPUs (AMD EPYC).", "Our DFT code, r²SCAN single point with density of states (8 atoms, 192 k-points, 1,536-point k-mesh for the density of states): 10 s on 16 vCPUs (AMD EPYC).", "Our DFT code, r²SCAN+SOC single point with density of states (8 atoms, 192 k-points, 1,536-point k-mesh for the density of states): 49 s on 16 vCPUs (AMD EPYC).", "Together these used 31 vCPU-minutes."]}}